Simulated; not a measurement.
{"formula": "MoTe2", "space_group": "P-6m2", "property": "piezoelectric response", "method": {"name": "r²SCAN+rVV10, from the Berry phases and stresses of strained cells, the Born charges and the vibrations at Γ, at 0 K, with the response to a field in r²SCAN", "program": "dft", "known_error": "In our tests of r²SCAN on three crystals like wurtzite, d₃₃ was 2 to 20% from the measured one, and a soft crystal's coefficients, or those whose electrons' and atoms' parts largely cancel, can be much further off."}, "notes": ["The coefficients are the independent ones of one domain, in Voigt's notation, with x along a and y in the plane of a and b. e is for a held strain, and d for a free crystal.", "The values leave out spin–orbit coupling.", "The remaining notes are on the crystal's structure and ground state.", "Without spin–orbit coupling, a narrow gap in r²SCAN+rVV10 of a compound of Sb, Te, Hg or Tl can be too wide as well as too narrow."], "caution": "Some of these results are doubtful; see the notes after them.", "values": {"largest_longitudinal_e_C_per_m2": 0.3, "largest_longitudinal_d_pC_per_N": 3.3, "largest_shear_d_pC_per_N": 6.6, "size_of_hydrostatic_d_pC_per_N": 0.0, "largest_longitudinal_g_mV_m_per_N": 18.2, "largest_thickness_coupling_k2_percent": 0.4, "largest_shear_thickness_coupling_k2_percent": 1.1, "largest_clamped_film_e31f_C_per_m2": 0.38, "largest_harvesting_figure_GPa": 0.8, "e_C_per_m2": {"e22": 0.3}, "d_pC_per_N": {"d22": 3.3}, "elastic_constants_GPa": {"C11": 126, "C12": 34.2, "C13": 13.7, "C33": 34.9, "C44": 9.3}}, "structure": {"cell": {"a": 3.547, "c": 28.715}, "sites": [["Mo", "1a", 0, 0, 0], ["Mo", "1d", "1/3", "2/3", 0.5], ["Mo", "2g", 0, 0, 0.2523], ["Te", "2g", 0, 0, 0.4376], ["Te", "2h", "1/3", "2/3", 0.0624], ["Te", "2i", "2/3", "1/3", 0.1899], ["Te", "2i", "2/3", "1/3", 0.3147]], "relaxed_in": "r²SCAN+rVV10", "starting_structure": "a calculated one from the Open Quantum Materials Database"}, "ground_state": {"method": "r²SCAN+rVV10", "program": "dft", "energy_above_hull_meV_per_atom": 8, "magnetic_order": "none"}, "notes_on_the_results": {"notes": ["The longitudinal e is largest in size along the lattice's [1 −1 0], at +0.30 C/m². Of that, +0.16 comes from the electrons with the atoms held, and +0.14 from the atoms' shifts, to which the vibration at 238 cm⁻¹ (73% Mo and 27% Te, by kinetic energy) gives +0.11.", "A plate's most nearly longitudinal thickness vibration has a coupling k² of up to 0.4%, with the plate's normal along the lattice's [1 −1 0]. Along it, the static permittivity with the cell held is 20.3, and the stiffness against stretching is 126 GPa. A shear thickness vibration's k² is up to 1.1%, with the normal along a. Its motion is along (x, y, z) = (0.00, 1.00, 0.00), with an e of 0.30 C/m² in size and a stiffness at zero field of 45.8 GPa. The static permittivity along that normal is 20.3.", "In a film that its substrate holds in the plane, the transverse coefficient e₃₁,f, which is the charge on its faces for a stretch in the plane, is up to 0.38 C/m² in size, with the film's normal along the lattice's [1 −1 0]. With that normal, e₃₁,f is −0.38 C/m² for a stretch along (x, y, z) = (0.50, 0.87, 0.00), against −0.03 for one across that. Of the −0.38, −0.21 comes from the electrons with the atoms held, and −0.17 from the atoms' shifts, to which the vibration at 238 cm⁻¹ (73% Mo and 27% Te, by kinetic energy) gives −0.14. The harvesting figure e₃₁,f²/ε is up to 0.8 GPa, with the normal along the lattice's [1 −1 0], where the film's relative permittivity is 20.3.", "In size, the largest longitudinal d is 3.3 pC/N, along the lattice's [1 −1 0]. The largest voltage coefficient g of a plate with electrodes on its faces, which is d over the free crystal's permittivity, both along its normal, is 18.2 mV m/N, along the lattice's [1 −1 0]. The largest shear coefficient of any cut is 6.6 pC/N in size, with the field along a, and the shear in a plane that contains the field. The crystal isn't polar, so an equal pressure on all sides gives no polarisation.", "The lowest vibration at Γ, at 11 cm⁻¹, is too near zero to tell whether the crystal would distort.", "The remaining notes are on the crystal's structure and ground state.", "The crystal lies 8 meV per atom above another structure of this formula, a measured one (COD 9009147) in space group P6_3/mmc."]}, "run_times": {"this_property": ["r²SCAN+rVV10 finite-difference Γ-point phonons with their ground state (12 atoms, 162 k-points): 2.5 min on 16 vCPUs (AMD EPYC).", "r²SCAN DFPT permittivity and Born charges with their ground state (12 atoms, 162 k-points, further k-points of its own for the field's response): 43 s on 16 vCPUs (AMD EPYC).", "r²SCAN+rVV10 single point with Berry-phase polarisation, 3 runs (12 atoms, 200 k-points): 1.9 to 2.0 min each on 4 vCPUs (AMD EPYC), summing to 5.8 min.", "r²SCAN+rVV10 single point with Berry-phase polarisation, 2 runs (12 atoms, 200 k-points): 93 to 98 s each on 16 vCPUs (AMD EPYC).", "Together these used 2.1 vCPU-hours."]}}